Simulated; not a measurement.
{"formula": "RbLiUSe3", "space_group": "Cmcm", "property": "effective masses", "method": {"name": "r²SCAN+rVV10 without spin–orbit coupling or phonons, as the bare bands' conductivity masses, averaged over each edge's carriers at 300 K", "program": "The DFT code and BoltzTraP2 26.3.1"}, "notes": ["A carrier's mass is the harmonic mean over directions.", "The distance to the next band is the least at one k-point, among the states within 0.1 eV of the edge.", "The masses are averaged over magnetic domains.", "The moments are held in their order, which a real crystal may have lost at 300 K. Another order, even of nearly the same energy, can halve or double a heavy mass.", "Values are capped at 50 mₑ. A heavier mass is only rough, and the interpolation's noise can make it far too light.", "In reality an actinide's 5f bands are much changed by spin–orbit coupling and by correlation, which are left out, so the figures for any edge that is made of them are only a rough guide.", "The remaining notes are on the crystal's structure and ground state.", "A partly filled 5f shell has several states in r²SCAN, and a calculation can end in one that is up to 0.1 eV per atom above the lowest, with another gap and another ranking of the magnetic orders.", "The ground state's moments on uranium are the spins alone, without the orbital moments that spin–orbit coupling brings. The real moments on uranium, and their order, may be quite different, or they may vanish.", "r²SCAN puts the filled 5f levels of uranium too high and the empty ones too low, so the real gap may be much wider than r²SCAN's.", "With spin–orbit coupling a gap in r²SCAN+rVV10 is usually too narrow, so it needn't be nearer the real one than the gap without.", "r²SCAN+rVV10 can choose the wrong magnetic order, or give one to a crystal that really has none."], "caution": "Some of these results are doubtful; see the notes after them.", "structure": {"cell": {"a": 4.266, "b": 14.48, "c": 10.963}, "sites": [["Rb", "4c", 0, 0.2586, 0.25], ["Li", "4c", 0, 0.5383, 0.25], ["U", "4a", 0, 0, 0], ["Se", "4c", 0, 0.9452, 0.25], ["Se", "8f", 0, 0.3753, 0.5511]], "relaxed_in": "r²SCAN+rVV10", "starting_structure": "a calculated one from the Open Quantum Materials Database"}, "values": {"electron_mass_mₑ": 7.5, "electron_masses_by_direction_mₑ": {"along c": 3.4, "along a": 10, "along b": "over 50"}, "electron_density_of_states_mass_mₑ": 7.9, "effective_density_of_conduction_states_at_300_K_per_cm3": 5.6e+20, "distance_to_the_next_conduction_band_of_its_spin_eV": 0.0, "hole_mass_mₑ": 7.7, "hole_masses_by_direction_mₑ": {"along c": 4.8, "along a": 6.4, "along b": 38}, "hole_density_of_states_mass_mₑ": 8.0, "effective_density_of_valence_states_at_300_K_per_cm3": 5.7e+20, "distance_to_the_next_valence_band_of_its_spin_eV": 0.0}, "ground_state": {"method": "r²SCAN+rVV10", "program": "dft", "energy_above_hull_meV_per_atom": 0, "magnetic_order": "antiferromagnetic"}, "notes_on_the_results": {"notes": ["Electrons: 3.41 mₑ along c, 10.4 along a and 86 along b, with a harmonic mean of 7.48. Their density-of-states mass, with all bands and valleys, is 7.94 mₑ. At the edge's own wavevector, the next band of its spin lies 0.20 eV higher. Among the states within 0.1 eV of the edge, that vertical distance falls to zero.", "The gap of these bands, 0.79 eV, is well under HSE06's, 2.52, so their edges may be other states than the real ones, or have other shapes.", "The magnetic cell is twice as large as the crystal's primitive cell. That folds the bands, so the next band can be the same one, brought from another wavevector.", "The remaining notes are on the crystal's structure and ground state.", "In its magnetic order, a distortion shifts atoms by up to 0.01 Å, which is averaged out in the structure that is given.", "The ground state's band edges weren't searched for again with spin–orbit coupling, so its gap with that may be too wide."], "on_the_method": {"known_error": "We have no test on magnets or on bands as narrow as its electrons' and holes', whose masses depend strongly on the functional, and whose real carriers often hop as small polarons."}}, "run_times": {"this_property": ["r²SCAN+rVV10 single point with band energies, 7 runs (24 atoms, 144 k-points, spin-polarised): from 78 s (bands at 1 k-point) to 8.2 min (bands at 320 k-points) on 16 vCPUs, summing to 24 min.", "BoltzTraP2, band interpolation and Boltzmann transport (24 atoms, 16 bands, 621 irreducible k-points): 15 s on 4 vCPUs (AMD EPYC).", "Together these used 6.3 vCPU-hours."]}}